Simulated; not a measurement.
{"series": "Core levels after adsorption of SiH(NMe2)3 on the metals, nitrides and oxides that meet in selective deposition", "what_changes": "the surface", "about": "These values are gathered from the members' own records, and the series may have further members that aren't given here. A pair of members is compared in the methods that have both. The methods disagree on it if two put it in opposite orders, each by more than any stated margin, and it's otherwise too close to tell if one is within that margin. Signs are counted likewise. A percentage is null where the mean size is within the margin. Agreement between methods doesn't show that they're right.", "quantities": [{"quantity": "Si 2p3/2 binding energy from the Fermi level, in eV", "methods_and_checks": ["Plane-wave PAW DFT in VASP 6.6.1, as the difference of total energies with and without a core hole, corrected on a surface for the hole's periodic images. Each functional takes the same structure, which r²SCAN+rVV10 in our DFT code relaxed, mostly from a learned potential's proposal. Each element's binding energies are tied to one measured line, so the functionals' agreement on their size shows little, and it's their changes between members that test them. The runs have a frozen core, and on our test molecules r²SCAN's 2p shifts of Al, Si, P and S were on average 6 to 7% larger than all-electron PySCF's, by up to 0.6 eV, and some metals' were off by as large a share or more. A small shift whose initial- and final-state parts nearly cancel can be off by a larger one. A member with unlike atoms of an element gives the sort that its note names. Unless the quantity names an element, that atom can be of another element from one member to the next, as the one that binds comes first. Outside metals each face has its own zero, its vacuum level, so a change of binding energy between faces includes that of their potentials, and spectra wouldn't show it as it stands. Members can differ in their site and coverage, and their own records have the known errors."], "members": [{"member": "bare Cu(111)", "note": "2p3/2 of Si in SiH(NMe2)3, bonded to H and 3 N; its sort is unchecked against measurements", "r²SCAN": 101.18, "RPBE": 101.15, "PBEsol": 101.03}, {"member": "bare Co(0001)", "note": "2p3/2 of Si in SiH(NMe2)3, bonded to H and 3 N; its sort is unchecked against measurements", "r²SCAN": 101.22, "RPBE": 101.17, "PBEsol": 101.07}, {"member": "bare Ru(0001)", "note": "2p3/2 of Si in SiH(NMe2)3, bonded to H and 3 N; its sort is unchecked against measurements", "r²SCAN": 102.18, "RPBE": 102.08, "PBEsol": 102.03}, {"member": "Ru(0001), with a quarter layer of O in hcp hollows (2×2)", "note": "2p3/2 of Si in SiH(NMe2)3, bonded to H and 3 N; its sort is unchecked against measurements", "r²SCAN": 101.4, "RPBE": 101.35, "PBEsol": 101.3}, {"member": "bare W(110)", "note": "2p3/2 of Si in SiH(NMe2)3, bonded to H and 3 N; its sort is unchecked against measurements", "r²SCAN": 101.56, "RPBE": 101.52, "PBEsol": 101.51}, {"member": "bare TiN(100)", "note": "2p3/2 of Si in SiH(NMe2)3, bonded to H and 3 N, and to N of the surface; its own record has a doubt; its sort is unchecked against measurements. With a hole in every cell the work function is under 2 eV, so the species probably draws too many electrons.", "r²SCAN": 102.33, "RPBE": 102.17, "PBEsol": 102.07}], "agreement": {"margin": 0.1, "all methods": {"on_each_member's_sign": {"agree": 6, "disagree": 0}, "on_each_pair's_order": {"agree": 13, "disagree": 0, "too_close_to_tell": 2}}, "RPBE against r²SCAN": {"on_each_member's_sign": {"agree": 6, "disagree": 0}, "on_each_pair's_order": {"agree": 13, "disagree": 0, "too_close_to_tell": 2}, "mean_difference": -0.0717, "mean_absolute_difference_as_percent_of_the_mean_size": 0.1, "mean_absolute_difference_in_changes_between_members_as_percent_of_their_mean_size": 9.4}, "PBEsol against r²SCAN": {"on_each_member's_sign": {"agree": 6, "disagree": 0}, "on_each_pair's_order": {"agree": 13, "disagree": 0, "too_close_to_tell": 2}, "mean_difference": -0.143, "mean_absolute_difference_as_percent_of_the_mean_size": 0.1, "mean_absolute_difference_in_changes_between_members_as_percent_of_their_mean_size": 13.7}}}, {"quantity": "shift from free SiH(NMe2)3's Si bonded to H and 3 N, in eV", "methods_and_checks": ["Plane-wave PAW DFT in VASP 6.6.1, as the difference of total energies with and without a core hole, corrected on a surface for the hole's periodic images. Each functional takes the same structure, which r²SCAN+rVV10 in our DFT code relaxed, mostly from a learned potential's proposal. Each element's binding energies are tied to one measured line, so the functionals' agreement on their size shows little, and it's their changes between members that test them. The runs have a frozen core, and on our test molecules r²SCAN's 2p shifts of Al, Si, P and S were on average 6 to 7% larger than all-electron PySCF's, by up to 0.6 eV, and some metals' were off by as large a share or more. A small shift whose initial- and final-state parts nearly cancel can be off by a larger one. A member with unlike atoms of an element gives the sort that its note names. Unless the quantity names an element, that atom can be of another element from one member to the next, as the one that binds comes first. Outside metals each face has its own zero, its vacuum level, so a change of binding energy between faces includes that of their potentials, and spectra wouldn't show it as it stands. Members can differ in their site and coverage, and their own records have the known errors."], "members": [{"member": "bare Cu(111)", "note": "2p3/2 of Si in SiH(NMe2)3, bonded to H and 3 N; counted from free SiH(NMe2)3's Si bonded to H and 3 N; its sort is unchecked against measurements", "r²SCAN": -0.13, "RPBE": -0.31, "PBEsol": -0.13}, {"member": "bare Co(0001)", "note": "2p3/2 of Si in SiH(NMe2)3, bonded to H and 3 N; counted from free SiH(NMe2)3's Si bonded to H and 3 N; its sort is unchecked against measurements", "r²SCAN": 0.07, "RPBE": -0.11, "PBEsol": 0.09}, {"member": "bare Ru(0001)", "note": "2p3/2 of Si in SiH(NMe2)3, bonded to H and 3 N; counted from free SiH(NMe2)3's Si bonded to H and 3 N; its sort is unchecked against measurements", "r²SCAN": 1.06, "RPBE": 0.89, "PBEsol": 1.12}, {"member": "Ru(0001), with a quarter layer of O in hcp hollows (2×2)", "note": "2p3/2 of Si in SiH(NMe2)3, bonded to H and 3 N; counted from free SiH(NMe2)3's Si bonded to H and 3 N; its sort is unchecked against measurements", "r²SCAN": 0.45, "RPBE": 0.3, "PBEsol": 0.52}, {"member": "bare W(110)", "note": "2p3/2 of Si in SiH(NMe2)3, bonded to H and 3 N; counted from free SiH(NMe2)3's Si bonded to H and 3 N; its sort is unchecked against measurements", "r²SCAN": 0.32, "RPBE": 0.14, "PBEsol": 0.34}, {"member": "bare TiN(100)", "note": "2p3/2 of Si in SiH(NMe2)3, bonded to H and 3 N, and to N of the surface; counted from free SiH(NMe2)3's Si bonded to H and 3 N; its own record has a doubt; its sort is unchecked against measurements. With a hole in every cell the work function is under 2 eV, so the species probably draws too many electrons.", "r²SCAN": -1.12, "RPBE": -1.27, "PBEsol": -1.11}, {"member": "β-Si₃N₄(0001) with 6.0 NH₂ and 6.0 NH per nm²", "note": "2p3/2 of Si in SiH(NMe2)3 (which has no bond to the surface), bonded to H and 3 N; counted from free SiH(NMe2)3's Si bonded to H and 3 N; its sort is unchecked against measurements", "r²SCAN": -0.43, "HSE06": -0.44, "PBEsol": -0.46}, {"member": "hydroxylated α-Al₂O₃(0001), with 15.3 bridging OH per nm²", "note": "2p3/2 of Si in SiH(NMe2)3 (which has no bond to the surface), bonded to H and 3 N; counted from free SiH(NMe2)3's Si bonded to H and 3 N; its sort is unchecked against measurements", "r²SCAN": -0.81, "HSE06": -0.83, "PBEsol": -0.81}, {"member": "hydroxylated monoclinic HfO₂(-111), with 2.3 terminal OH and 2.3 bridging OH per nm²", "note": "2p3/2 of Si in SiH(NMe2)3, bonded to H and 3 N; counted from free SiH(NMe2)3's Si bonded to H and 3 N; its sort is unchecked against measurements", "r²SCAN": 0.37, "HSE06": 0.39, "PBEsol": 0.34}, {"member": "amorphous SiO₂ with 4.1 OH per nm²", "note": "2p3/2 of Si in SiH(NMe2)3 (which has no bond to the surface), bonded to H and 3 N; counted from free SiH(NMe2)3's Si bonded to H and 3 N; its sort is unchecked against measurements", "r²SCAN": 0.59, "HSE06": 0.58, "PBEsol": 0.54}, {"member": "α-cristobalite SiO₂(101) with 4.9 single silanols per nm²", "note": "2p3/2 of Si in SiH(NMe2)3 (which has no bond to the surface), bonded to H and 3 N; counted from free SiH(NMe2)3's Si bonded to H and 3 N; its sort is unchecked against measurements", "r²SCAN": 0.07, "HSE06": 0.06, "PBEsol": 0.04}, {"member": "α-cristobalite SiO₂(101) with 2.4 OSiMe₃ and 2.4 OH per nm²", "note": "2p3/2 of Si in SiH(NMe2)3 (which has no bond to the surface), bonded to H and 3 N; counted from free SiH(NMe2)3's Si bonded to H and 3 N; its sort is unchecked against measurements", "r²SCAN": -0.31, "HSE06": -0.31, "PBEsol": -0.35}], "agreement": {"margin": 0.1, "all methods": {"on_each_member's_sign": {"agree": 10, "disagree": 0, "too_close_to_tell": 2}, "on_each_pair's_order": {"agree": 62, "disagree": 0, "too_close_to_tell": 4}}, "PBEsol against r²SCAN": {"on_each_member's_sign": {"agree": 10, "disagree": 0, "too_close_to_tell": 2}, "on_each_pair's_order": {"agree": 62, "disagree": 0, "too_close_to_tell": 4}, "mean_difference": 0.0, "mean_absolute_difference_as_percent_of_the_mean_size": 6.3, "mean_absolute_difference_in_changes_between_members_as_percent_of_their_mean_size": 6.2}, "RPBE against r²SCAN": {"on_each_member's_sign": {"agree": 5, "disagree": 0, "too_close_to_tell": 1}, "on_each_pair's_order": {"agree": 15, "disagree": 0}, "mean_difference": -0.168, "mean_absolute_difference_as_percent_of_the_mean_size": 32.1, "mean_absolute_difference_in_changes_between_members_as_percent_of_their_mean_size": 1.9}, "HSE06 against r²SCAN": {"on_each_member's_sign": {"agree": 5, "disagree": 0, "too_close_to_tell": 1}, "on_each_pair's_order": {"agree": 15, "disagree": 0}, "mean_difference": -0.005, "mean_absolute_difference_as_percent_of_the_mean_size": 2.7, "mean_absolute_difference_in_changes_between_members_as_percent_of_their_mean_size": 2.4}}}, {"quantity": "N 1s binding energy from the Fermi level, in eV", "methods_and_checks": ["Plane-wave PAW DFT in VASP 6.6.1, as the difference of total energies with and without a core hole, corrected on a surface for the hole's periodic images. Each functional takes the same structure, which r²SCAN+rVV10 in our DFT code relaxed, mostly from a learned potential's proposal. Each element's binding energies are tied to one measured line, so the functionals' agreement on their size shows little, and it's their changes between members that test them. The runs have a frozen core, and on our test molecules r²SCAN's 2p shifts of Al, Si, P and S were on average 6 to 7% larger than all-electron PySCF's, by up to 0.6 eV, and some metals' were off by as large a share or more. A small shift whose initial- and final-state parts nearly cancel can be off by a larger one. A member with unlike atoms of an element gives the sort that its note names. Unless the quantity names an element, that atom can be of another element from one member to the next, as the one that binds comes first. Outside metals each face has its own zero, its vacuum level, so a change of binding energy between faces includes that of their potentials, and spectra wouldn't show it as it stands. Members can differ in their site and coverage, and their own records have the known errors."], "members": [{"member": "bare Cu(111)", "note": "1s of N in SiH(NMe2)3, bonded to 2 C and Si; its own record has a doubt; its sort is unchecked against measurements. With a hole in every cell the work function is under 2 eV, so the species probably draws too many electrons.", "r²SCAN": 398.89, "RPBE": 398.92, "PBEsol": 398.95}, {"member": "bare Co(0001)", "note": "1s of N in SiH(NMe2)3, bonded to 2 C and Si; its own record has a doubt; its sort is unchecked against measurements. With a hole in every cell the work function is under 2 eV, so the species probably draws too many electrons.", "r²SCAN": 398.9, "RPBE": 398.92, "PBEsol": 398.96}, {"member": "bare Ru(0001)", "note": "1s of N in SiH(NMe2)3, bonded to 2 C and Si, and to Ru of the surface; its sort is unchecked against measurements", "r²SCAN": 399.68, "RPBE": 399.66, "PBEsol": 399.77}, {"member": "Ru(0001), with a quarter layer of O in hcp hollows (2×2)", "note": "1s of N in SiH(NMe2)3, bonded to 2 C and Si; its sort is unchecked against measurements", "r²SCAN": 398.99, "RPBE": 399.0, "PBEsol": 399.08}, {"member": "bare W(110)", "note": "1s of N in SiH(NMe2)3, bonded to 2 C and Si, and to W of the surface; its sort is unchecked against measurements", "r²SCAN": 399.27, "RPBE": 399.29, "PBEsol": 399.42}, {"member": "bare TiN(100)", "note": "1s of N in SiH(NMe2)3, bonded to 2 C and Si, and to Ti of the surface; its own record has a doubt; its sort is unchecked against measurements. With a hole in every cell the work function is under 2 eV, so the species probably draws too many electrons.", "r²SCAN": 399.56, "RPBE": 399.48, "PBEsol": 399.56}], "agreement": {"margin": 0.1, "all methods": {"on_each_member's_sign": {"agree": 6, "disagree": 0}, "on_each_pair's_order": {"agree": 12, "disagree": 0, "too_close_to_tell": 3}}, "RPBE against r²SCAN": {"on_each_member's_sign": {"agree": 6, "disagree": 0}, "on_each_pair's_order": {"agree": 12, "disagree": 0, "too_close_to_tell": 3}, "mean_difference": -0.00333, "mean_absolute_difference_as_percent_of_the_mean_size": 0.0, "mean_absolute_difference_in_changes_between_members_as_percent_of_their_mean_size": 11.0}, "PBEsol against r²SCAN": {"on_each_member's_sign": {"agree": 6, "disagree": 0}, "on_each_pair's_order": {"agree": 12, "disagree": 0, "too_close_to_tell": 3}, "mean_difference": 0.075, "mean_absolute_difference_as_percent_of_the_mean_size": 0.0, "mean_absolute_difference_in_changes_between_members_as_percent_of_their_mean_size": 14.0}}}, {"quantity": "shift from free SiH(NMe2)3's N bonded to 2 C and Si, in eV", "methods_and_checks": ["Plane-wave PAW DFT in VASP 6.6.1, as the difference of total energies with and without a core hole, corrected on a surface for the hole's periodic images. Each functional takes the same structure, which r²SCAN+rVV10 in our DFT code relaxed, mostly from a learned potential's proposal. Each element's binding energies are tied to one measured line, so the functionals' agreement on their size shows little, and it's their changes between members that test them. The runs have a frozen core, and on our test molecules r²SCAN's 2p shifts of Al, Si, P and S were on average 6 to 7% larger than all-electron PySCF's, by up to 0.6 eV, and some metals' were off by as large a share or more. A small shift whose initial- and final-state parts nearly cancel can be off by a larger one. A member with unlike atoms of an element gives the sort that its note names. Unless the quantity names an element, that atom can be of another element from one member to the next, as the one that binds comes first. Outside metals each face has its own zero, its vacuum level, so a change of binding energy between faces includes that of their potentials, and spectra wouldn't show it as it stands. Members can differ in their site and coverage, and their own records have the known errors."], "members": [{"member": "bare Cu(111)", "note": "1s of N in SiH(NMe2)3, bonded to 2 C and Si; counted from free SiH(NMe2)3's N bonded to 2 C and Si; its own record has a doubt; its sort is unchecked against measurements. With a hole in every cell the work function is under 2 eV, so the species probably draws too many electrons.", "r²SCAN": -0.01, "RPBE": -0.17, "PBEsol": -0.04}, {"member": "bare Co(0001)", "note": "1s of N in SiH(NMe2)3, bonded to 2 C and Si; counted from free SiH(NMe2)3's N bonded to 2 C and Si; its own record has a doubt; its sort is unchecked against measurements. With a hole in every cell the work function is under 2 eV, so the species probably draws too many electrons.", "r²SCAN": 0.17, "RPBE": 0.0, "PBEsol": 0.15}, {"member": "bare Ru(0001)", "note": "1s of N in SiH(NMe2)3, bonded to 2 C and Si, and to Ru of the surface; counted from free SiH(NMe2)3's N bonded to 2 C and Si; its sort is unchecked against measurements", "r²SCAN": 0.99, "RPBE": 0.83, "PBEsol": 1.03}, {"member": "Ru(0001), with a quarter layer of O in hcp hollows (2×2)", "note": "1s of N in SiH(NMe2)3, bonded to 2 C and Si; counted from free SiH(NMe2)3's N bonded to 2 C and Si; its sort is unchecked against measurements", "r²SCAN": 0.46, "RPBE": 0.32, "PBEsol": 0.47}, {"member": "bare W(110)", "note": "1s of N in SiH(NMe2)3, bonded to 2 C and Si, and to W of the surface; counted from free SiH(NMe2)3's N bonded to 2 C and Si; its sort is unchecked against measurements", "r²SCAN": 0.44, "RPBE": 0.28, "PBEsol": 0.43}, {"member": "bare TiN(100)", "note": "1s of N in SiH(NMe2)3, bonded to 2 C and Si, and to Ti of the surface; counted from free SiH(NMe2)3's N bonded to 2 C and Si; its own record has a doubt; its sort is unchecked against measurements. With a hole in every cell the work function is under 2 eV, so the species probably draws too many electrons.", "r²SCAN": -1.49, "RPBE": -1.6, "PBEsol": -1.46}, {"member": "β-Si₃N₄(0001) with 6.0 NH₂ and 6.0 NH per nm²", "note": "1s of N in SiH(NMe2)3 (which has no bond to the surface), bonded to 2 C and Si; counted from free SiH(NMe2)3's N bonded to 2 C and Si; its sort is unchecked against measurements", "r²SCAN": -0.56, "HSE06": -0.58, "PBEsol": -0.6}, {"member": "hydroxylated α-Al₂O₃(0001), with 15.3 bridging OH per nm²", "note": "1s of N in SiH(NMe2)3 (which has no bond to the surface), bonded to 2 C and Si; counted from free SiH(NMe2)3's N bonded to 2 C and Si; its sort is unchecked against measurements", "r²SCAN": -0.96, "HSE06": -0.99, "PBEsol": -0.99}, {"member": "hydroxylated monoclinic HfO₂(-111), with 2.3 terminal OH and 2.3 bridging OH per nm²", "note": "1s of N in SiH(NMe2)3, bonded to 2 C and Si, and to Hf of the surface; counted from free SiH(NMe2)3's N bonded to 2 C and Si; its sort is unchecked against measurements", "r²SCAN": 0.32, "HSE06": 0.37, "PBEsol": 0.25}, {"member": "amorphous SiO₂ with 4.1 OH per nm²", "note": "1s of N in SiH(NMe2)3 (which has no bond to the surface), bonded to 2 C and Si; the mean of 1 at 0.23 and 2 at 0.61 in r²SCAN; counted from free SiH(NMe2)3's N bonded to 2 C and Si; its sort is unchecked against measurements", "r²SCAN": 0.49, "HSE06": 0.47, "PBEsol": 0.44}, {"member": "α-cristobalite SiO₂(101) with 4.9 single silanols per nm²", "note": "1s of N in SiH(NMe2)3 (which has no bond to the surface), bonded to 2 C and Si; the mean of 2 at 0.01 and 1 at 0.36 in r²SCAN; counted from free SiH(NMe2)3's N bonded to 2 C and Si; its sort is unchecked against measurements", "r²SCAN": 0.13, "HSE06": 0.1, "PBEsol": 0.1}, {"member": "α-cristobalite SiO₂(101) with 2.4 OSiMe₃ and 2.4 OH per nm²", "note": "1s of N in SiH(NMe2)3 (which has no bond to the surface), bonded to 2 C and Si; counted from free SiH(NMe2)3's N bonded to 2 C and Si; its sort is unchecked against measurements", "r²SCAN": -0.28, "HSE06": -0.31, "PBEsol": -0.33}], "agreement": {"margin": 0.1, "all methods": {"on_each_member's_sign": {"agree": 9, "disagree": 0, "too_close_to_tell": 3}, "on_each_pair's_order": {"agree": 60, "disagree": 0, "too_close_to_tell": 6}}, "PBEsol against r²SCAN": {"on_each_member's_sign": {"agree": 10, "disagree": 0, "too_close_to_tell": 2}, "on_each_pair's_order": {"agree": 61, "disagree": 0, "too_close_to_tell": 5}, "mean_difference": -0.0208, "mean_absolute_difference_as_percent_of_the_mean_size": 6.5, "mean_absolute_difference_in_changes_between_members_as_percent_of_their_mean_size": 4.9}, "RPBE against r²SCAN": {"on_each_member's_sign": {"agree": 4, "disagree": 0, "too_close_to_tell": 2}, "on_each_pair's_order": {"agree": 14, "disagree": 0, "too_close_to_tell": 1}, "mean_difference": -0.15, "mean_absolute_difference_as_percent_of_the_mean_size": 25.3, "mean_absolute_difference_in_changes_between_members_as_percent_of_their_mean_size": 2.6}, "HSE06 against r²SCAN": {"on_each_member's_sign": {"agree": 5, "disagree": 0, "too_close_to_tell": 1}, "on_each_pair's_order": {"agree": 14, "disagree": 0, "too_close_to_tell": 1}, "mean_difference": -0.0133, "mean_absolute_difference_as_percent_of_the_mean_size": 6.6, "mean_absolute_difference_in_changes_between_members_as_percent_of_their_mean_size": 4.3}}}, {"quantity": "C 1s binding energy from the Fermi level, in eV", "methods_and_checks": ["Plane-wave PAW DFT in VASP 6.6.1, as the difference of total energies with and without a core hole, corrected on a surface for the hole's periodic images. Each functional takes the same structure, which r²SCAN+rVV10 in our DFT code relaxed, mostly from a learned potential's proposal. Each element's binding energies are tied to one measured line, so the functionals' agreement on their size shows little, and it's their changes between members that test them. The runs have a frozen core, and on our test molecules r²SCAN's 2p shifts of Al, Si, P and S were on average 6 to 7% larger than all-electron PySCF's, by up to 0.6 eV, and some metals' were off by as large a share or more. A small shift whose initial- and final-state parts nearly cancel can be off by a larger one. A member with unlike atoms of an element gives the sort that its note names. Unless the quantity names an element, that atom can be of another element from one member to the next, as the one that binds comes first. Outside metals each face has its own zero, its vacuum level, so a change of binding energy between faces includes that of their potentials, and spectra wouldn't show it as it stands. Members can differ in their site and coverage, and their own records have the known errors."], "members": [{"member": "bare Cu(111)", "note": "1s of C in SiH(NMe2)3, bonded to 3 H and N; its sort is unchecked against measurements", "r²SCAN": 285.6, "RPBE": 285.61, "PBEsol": 285.49}, {"member": "bare Co(0001)", "note": "1s of C in SiH(NMe2)3, bonded to 3 H and N; its own record has a doubt; its sort is unchecked against measurements. With a hole in every cell the work function is under 2 eV, so the species probably draws too many electrons.", "r²SCAN": 285.98, "RPBE": 285.99, "PBEsol": 285.86}, {"member": "bare Ru(0001)", "note": "1s of C in SiH(NMe2)3, bonded to 3 H and N; its sort is unchecked against measurements", "r²SCAN": 285.87, "RPBE": 285.79, "PBEsol": 285.72}, {"member": "Ru(0001), with a quarter layer of O in hcp hollows (2×2)", "note": "1s of C in SiH(NMe2)3, bonded to 3 H and N; its own record has a doubt; its sort is unchecked against measurements. With a hole in every cell the work function is under 2 eV, so the species probably draws too many electrons.", "r²SCAN": 286.17, "RPBE": 286.22, "PBEsol": 286.11}, {"member": "bare W(110)", "note": "1s of C in SiH(NMe2)3, bonded to 3 H and N; its sort is unchecked against measurements", "r²SCAN": 285.65, "RPBE": 285.61, "PBEsol": 285.57}, {"member": "bare TiN(100)", "note": "1s of C in SiH(NMe2)3, bonded to 3 H and N; its own record has a doubt; its sort is unchecked against measurements. With a hole in every cell the work function is under 2 eV, so the species probably draws too many electrons.", "r²SCAN": 286.65, "RPBE": 286.52, "PBEsol": 286.44}], "agreement": {"margin": 0.1, "all methods": {"on_each_member's_sign": {"agree": 6, "disagree": 0}, "on_each_pair's_order": {"agree": 14, "disagree": 0, "too_close_to_tell": 1}}, "RPBE against r²SCAN": {"on_each_member's_sign": {"agree": 6, "disagree": 0}, "on_each_pair's_order": {"agree": 14, "disagree": 0, "too_close_to_tell": 1}, "mean_difference": -0.03, "mean_absolute_difference_as_percent_of_the_mean_size": 0.0, "mean_absolute_difference_in_changes_between_members_as_percent_of_their_mean_size": 17.6}, "PBEsol against r²SCAN": {"on_each_member's_sign": {"agree": 6, "disagree": 0}, "on_each_pair's_order": {"agree": 14, "disagree": 0, "too_close_to_tell": 1}, "mean_difference": -0.122, "mean_absolute_difference_as_percent_of_the_mean_size": 0.0, "mean_absolute_difference_in_changes_between_members_as_percent_of_their_mean_size": 14.0}}}, {"quantity": "shift from free SiH(NMe2)3's C bonded to 3 H and N, in eV", "methods_and_checks": ["Plane-wave PAW DFT in VASP 6.6.1, as the difference of total energies with and without a core hole, corrected on a surface for the hole's periodic images. Each functional takes the same structure, which r²SCAN+rVV10 in our DFT code relaxed, mostly from a learned potential's proposal. Each element's binding energies are tied to one measured line, so the functionals' agreement on their size shows little, and it's their changes between members that test them. The runs have a frozen core, and on our test molecules r²SCAN's 2p shifts of Al, Si, P and S were on average 6 to 7% larger than all-electron PySCF's, by up to 0.6 eV, and some metals' were off by as large a share or more. A small shift whose initial- and final-state parts nearly cancel can be off by a larger one. A member with unlike atoms of an element gives the sort that its note names. Unless the quantity names an element, that atom can be of another element from one member to the next, as the one that binds comes first. Outside metals each face has its own zero, its vacuum level, so a change of binding energy between faces includes that of their potentials, and spectra wouldn't show it as it stands. Members can differ in their site and coverage, and their own records have the known errors."], "members": [{"member": "bare Cu(111)", "note": "1s of C in SiH(NMe2)3, bonded to 3 H and N; counted from free SiH(NMe2)3's C bonded to 3 H and N; its sort is unchecked against measurements", "r²SCAN": -0.68, "RPBE": -0.84, "PBEsol": -0.7}, {"member": "bare Co(0001)", "note": "1s of C in SiH(NMe2)3, bonded to 3 H and N; counted from free SiH(NMe2)3's C bonded to 3 H and N (the one at 291.19 eV in r²SCAN, 1.45 Å from its heavy neighbour); its own record has a doubt; its sort is unchecked against measurements. With a hole in every cell the work function is under 2 eV, so the species probably draws too many electrons. Of its like atoms that share a line, only the one with the hole gives the shift. They differ in the gas, so a step to another member can include a change of atom.", "r²SCAN": -0.2, "RPBE": -0.34, "PBEsol": -0.21}, {"member": "bare Ru(0001)", "note": "1s of C in SiH(NMe2)3, bonded to 3 H and N; counted from free SiH(NMe2)3's C bonded to 3 H and N; its sort is unchecked against measurements", "r²SCAN": -0.21, "RPBE": -0.39, "PBEsol": -0.21}, {"member": "Ru(0001), with a quarter layer of O in hcp hollows (2×2)", "note": "1s of C in SiH(NMe2)3, bonded to 3 H and N; counted from free SiH(NMe2)3's C bonded to 3 H and N; its own record has a doubt; its sort is unchecked against measurements. With a hole in every cell the work function is under 2 eV, so the species probably draws too many electrons.", "r²SCAN": 0.25, "RPBE": 0.19, "PBEsol": 0.3}, {"member": "bare W(110)", "note": "1s of C in SiH(NMe2)3, bonded to 3 H and N; counted from free SiH(NMe2)3's C bonded to 3 H and N; its sort is unchecked against measurements", "r²SCAN": -0.57, "RPBE": -0.76, "PBEsol": -0.63}, {"member": "bare TiN(100)", "note": "1s of C in SiH(NMe2)3, bonded to 3 H and N; counted from free SiH(NMe2)3's C bonded to 3 H and N; its own record has a doubt; its sort is unchecked against measurements. With a hole in every cell the work function is under 2 eV, so the species probably draws too many electrons.", "r²SCAN": -1.77, "RPBE": -1.9, "PBEsol": -1.77}, {"member": "β-Si₃N₄(0001) with 6.0 NH₂ and 6.0 NH per nm²", "note": "1s of C in SiH(NMe2)3 (which has no bond to the surface), bonded to 3 H and N; counted from free SiH(NMe2)3's C bonded to 3 H and N; its sort is unchecked against measurements", "r²SCAN": -1.01, "HSE06": -1.0, "PBEsol": -1.06}, {"member": "hydroxylated α-Al₂O₃(0001), with 15.3 bridging OH per nm²", "note": "1s of C in SiH(NMe2)3 (which has no bond to the surface), bonded to 3 H and N; counted from free SiH(NMe2)3's C bonded to 3 H and N; its sort is unchecked against measurements", "r²SCAN": -1.39, "HSE06": -1.39, "PBEsol": -1.41}, {"member": "hydroxylated monoclinic HfO₂(-111), with 2.3 terminal OH and 2.3 bridging OH per nm²", "note": "1s of C in SiH(NMe2)3, bonded to 3 H and N; counted from free SiH(NMe2)3's C bonded to 3 H and N; its sort is unchecked against measurements", "r²SCAN": -0.64, "HSE06": -0.6, "PBEsol": -0.69}, {"member": "amorphous SiO₂ with 4.1 OH per nm²", "note": "1s of C in SiH(NMe2)3 (which has no bond to the surface), bonded to 3 H and N; counted from free SiH(NMe2)3's C bonded to 3 H and N; its sort is unchecked against measurements", "r²SCAN": -0.04, "HSE06": -0.03, "PBEsol": -0.11}, {"member": "α-cristobalite SiO₂(101) with 4.9 single silanols per nm²", "note": "1s of C in SiH(NMe2)3 (which has no bond to the surface), bonded to 3 H and N; counted from free SiH(NMe2)3's C bonded to 3 H and N; its sort is unchecked against measurements", "r²SCAN": -0.28, "HSE06": -0.29, "PBEsol": -0.33}, {"member": "α-cristobalite SiO₂(101) with 2.4 OSiMe₃ and 2.4 OH per nm²", "note": "1s of C in SiH(NMe2)3 (which has no bond to the surface), bonded to 3 H and N; counted from free SiH(NMe2)3's C bonded to 3 H and N (the one at 291.19 eV in r²SCAN, 1.45 Å from its heavy neighbour); its sort is unchecked against measurements. Of its like atoms that share a line, only the one with the hole gives the shift. They differ in the gas, so a step to another member can include a change of atom.", "r²SCAN": -0.86, "HSE06": -0.86, "PBEsol": -0.93}], "agreement": {"margin": 0.1, "all methods": {"on_each_member's_sign": {"agree": 11, "disagree": 0, "too_close_to_tell": 1}, "on_each_pair's_order": {"agree": 58, "disagree": 0, "too_close_to_tell": 8}}, "PBEsol against r²SCAN": {"on_each_member's_sign": {"agree": 11, "disagree": 0, "too_close_to_tell": 1}, "on_each_pair's_order": {"agree": 58, "disagree": 0, "too_close_to_tell": 8}, "mean_difference": -0.0292, "mean_absolute_difference_as_percent_of_the_mean_size": 5.7, "mean_absolute_difference_in_changes_between_members_as_percent_of_their_mean_size": 6.0}, "RPBE against r²SCAN": {"on_each_member's_sign": {"agree": 6, "disagree": 0}, "on_each_pair's_order": {"agree": 13, "disagree": 0, "too_close_to_tell": 2}, "mean_difference": -0.143, "mean_absolute_difference_as_percent_of_the_mean_size": 23.4, "mean_absolute_difference_in_changes_between_members_as_percent_of_their_mean_size": 6.9}, "HSE06 against r²SCAN": {"on_each_member's_sign": {"agree": 5, "disagree": 0, "too_close_to_tell": 1}, "on_each_pair's_order": {"agree": 15, "disagree": 0}, "mean_difference": 0.00833, "mean_absolute_difference_as_percent_of_the_mean_size": 1.7, "mean_absolute_difference_in_changes_between_members_as_percent_of_their_mean_size": 3.2}}}, {"quantity": "shift from the substrate's own line, of a surface atom that the species has changed, in eV", "methods_and_checks": ["Plane-wave PAW DFT in VASP 6.6.1, as the difference of total energies with and without a core hole, corrected on a surface for the hole's periodic images. Each functional takes the same structure, which r²SCAN+rVV10 in our DFT code relaxed, mostly from a learned potential's proposal. Each element's binding energies are tied to one measured line, so the functionals' agreement on their size shows little, and it's their changes between members that test them. The runs have a frozen core, and on our test molecules r²SCAN's 2p shifts of Al, Si, P and S were on average 6 to 7% larger than all-electron PySCF's, by up to 0.6 eV, and some metals' were off by as large a share or more. A small shift whose initial- and final-state parts nearly cancel can be off by a larger one. A member with unlike atoms of an element gives the sort that its note names. Unless the quantity names an element, that atom can be of another element from one member to the next, as the one that binds comes first. Outside metals each face has its own zero, its vacuum level, so a change of binding energy between faces includes that of their potentials, and spectra wouldn't show it as it stands. Members can differ in their site and coverage, and their own records have the known errors."], "members": [{"member": "bare Cu(111)", "note": "2p3/2 of surface Cu bonded to H and 9 Cu; its sort is unchecked against measurements", "r²SCAN": -0.02, "RPBE": -0.03, "PBEsol": -0.02}, {"member": "bare Co(0001)", "note": "2p3/2 of surface Co bonded to H and 9 Co; its own record has a doubt; its sort is unchecked against measurements", "r²SCAN": -0.11, "RPBE": -0.13, "PBEsol": -0.14}, {"member": "bare Ru(0001)", "note": "3d5/2 of surface Ru bonded to 9 Ru, and to N of the species; its sort is unchecked against measurements", "r²SCAN": -0.18, "RPBE": -0.17, "PBEsol": -0.15}, {"member": "Ru(0001), with a quarter layer of O in hcp hollows (2×2)", "note": "3d5/2 of surface Ru bonded to O, H and 9 Ru; its sort is unchecked against measurements", "r²SCAN": -0.05, "RPBE": -0.06, "PBEsol": -0.04}, {"member": "bare W(110)", "note": "4f7/2 of surface W bonded to 10 W, and to N of the species; its sort is unchecked against measurements", "r²SCAN": -0.03, "RPBE": -0.03, "PBEsol": -0.03}, {"member": "bare TiN(100)", "note": "2p3/2 of surface Ti bonded to 5 N, and to N of the species; its sort is unchecked against measurements", "r²SCAN": 0.02, "RPBE": -0.01, "PBEsol": -0.01}, {"member": "hydroxylated monoclinic HfO₂(-111), with 2.3 terminal OH and 2.3 bridging OH per nm²", "note": "4f7/2 of surface Hf bonded to 6 O, and to N of the species; its sort is unchecked against measurements", "r²SCAN": 0.19, "HSE06": 0.22, "PBEsol": 0.17}], "agreement": {"margin": 0.1, "all methods": {"on_each_member's_sign": {"agree": 3, "disagree": 0, "too_close_to_tell": 4}, "on_each_pair's_order": {"agree": 11, "disagree": 0, "too_close_to_tell": 10}}, "PBEsol against r²SCAN": {"on_each_member's_sign": {"agree": 3, "disagree": 0, "too_close_to_tell": 4}, "on_each_pair's_order": {"agree": 11, "disagree": 0, "too_close_to_tell": 10}, "mean_difference": -0.00571, "mean_absolute_difference_as_percent_of_the_mean_size": null, "mean_absolute_difference_in_changes_between_members_as_percent_of_their_mean_size": 20.0}, "RPBE against r²SCAN": {"on_each_member's_sign": {"agree": 2, "disagree": 0, "too_close_to_tell": 4}, "on_each_pair's_order": {"agree": 5, "disagree": 0, "too_close_to_tell": 10}, "mean_difference": -0.01, "mean_absolute_difference_as_percent_of_the_mean_size": null, "mean_absolute_difference_in_changes_between_members_as_percent_of_their_mean_size": null}}}, {"quantity": "Si 2p3/2 binding energy from the clean face's vacuum level, in eV", "methods_and_checks": ["Plane-wave PAW DFT in VASP 6.6.1, as the difference of total energies with and without a core hole, corrected on a surface for the hole's periodic images. Each functional takes the same structure, which r²SCAN+rVV10 in our DFT code relaxed, mostly from a learned potential's proposal. Each element's binding energies are tied to one measured line, so the functionals' agreement on their size shows little, and it's their changes between members that test them. The runs have a frozen core, and on our test molecules r²SCAN's 2p shifts of Al, Si, P and S were on average 6 to 7% larger than all-electron PySCF's, by up to 0.6 eV, and some metals' were off by as large a share or more. A small shift whose initial- and final-state parts nearly cancel can be off by a larger one. A member with unlike atoms of an element gives the sort that its note names. Unless the quantity names an element, that atom can be of another element from one member to the next, as the one that binds comes first. Outside metals each face has its own zero, its vacuum level, so a change of binding energy between faces includes that of their potentials, and spectra wouldn't show it as it stands. Members can differ in their site and coverage, and their own records have the known errors."], "members": [{"member": "β-Si₃N₄(0001) with 6.0 NH₂ and 6.0 NH per nm²", "note": "2p3/2 of Si in SiH(NMe2)3 (which has no bond to the surface), bonded to H and 3 N; its sort is unchecked against measurements", "r²SCAN": 105.73, "HSE06": 105.76, "PBEsol": 105.63}, {"member": "hydroxylated α-Al₂O₃(0001), with 15.3 bridging OH per nm²", "note": "2p3/2 of Si in SiH(NMe2)3 (which has no bond to the surface), bonded to H and 3 N; its sort is unchecked against measurements", "r²SCAN": 105.35, "HSE06": 105.38, "PBEsol": 105.28}, {"member": "hydroxylated monoclinic HfO₂(-111), with 2.3 terminal OH and 2.3 bridging OH per nm²", "note": "2p3/2 of Si in SiH(NMe2)3, bonded to H and 3 N; its sort is unchecked against measurements", "r²SCAN": 106.53, "HSE06": 106.6, "PBEsol": 106.42}, {"member": "amorphous SiO₂ with 4.1 OH per nm²", "note": "2p3/2 of Si in SiH(NMe2)3 (which has no bond to the surface), bonded to H and 3 N; its sort is unchecked against measurements", "r²SCAN": 106.75, "HSE06": 106.79, "PBEsol": 106.62}, {"member": "α-cristobalite SiO₂(101) with 4.9 single silanols per nm²", "note": "2p3/2 of Si in SiH(NMe2)3 (which has no bond to the surface), bonded to H and 3 N; its sort is unchecked against measurements", "r²SCAN": 106.23, "HSE06": 106.27, "PBEsol": 106.13}, {"member": "α-cristobalite SiO₂(101) with 2.4 OSiMe₃ and 2.4 OH per nm²", "note": "2p3/2 of Si in SiH(NMe2)3 (which has no bond to the surface), bonded to H and 3 N; its sort is unchecked against measurements", "r²SCAN": 105.85, "HSE06": 105.89, "PBEsol": 105.74}], "agreement": {"margin": 0.1, "all methods": {"on_each_member's_sign": {"agree": 6, "disagree": 0}, "on_each_pair's_order": {"agree": 15, "disagree": 0}}, "HSE06 against r²SCAN": {"on_each_member's_sign": {"agree": 6, "disagree": 0}, "on_each_pair's_order": {"agree": 15, "disagree": 0}, "mean_difference": 0.0417, "mean_absolute_difference_as_percent_of_the_mean_size": 0.0, "mean_absolute_difference_in_changes_between_members_as_percent_of_their_mean_size": 2.4}, "PBEsol against r²SCAN": {"on_each_member's_sign": {"agree": 6, "disagree": 0}, "on_each_pair's_order": {"agree": 15, "disagree": 0}, "mean_difference": -0.103, "mean_absolute_difference_as_percent_of_the_mean_size": 0.1, "mean_absolute_difference_in_changes_between_members_as_percent_of_their_mean_size": 3.5}}}, {"quantity": "N 1s binding energy from the clean face's vacuum level, in eV", "methods_and_checks": ["Plane-wave PAW DFT in VASP 6.6.1, as the difference of total energies with and without a core hole, corrected on a surface for the hole's periodic images. Each functional takes the same structure, which r²SCAN+rVV10 in our DFT code relaxed, mostly from a learned potential's proposal. Each element's binding energies are tied to one measured line, so the functionals' agreement on their size shows little, and it's their changes between members that test them. The runs have a frozen core, and on our test molecules r²SCAN's 2p shifts of Al, Si, P and S were on average 6 to 7% larger than all-electron PySCF's, by up to 0.6 eV, and some metals' were off by as large a share or more. A small shift whose initial- and final-state parts nearly cancel can be off by a larger one. A member with unlike atoms of an element gives the sort that its note names. Unless the quantity names an element, that atom can be of another element from one member to the next, as the one that binds comes first. Outside metals each face has its own zero, its vacuum level, so a change of binding energy between faces includes that of their potentials, and spectra wouldn't show it as it stands. Members can differ in their site and coverage, and their own records have the known errors."], "members": [{"member": "β-Si₃N₄(0001) with 6.0 NH₂ and 6.0 NH per nm²", "note": "1s of N in SiH(NMe2)3 (which has no bond to the surface), bonded to 2 C and Si; its sort is unchecked against measurements", "r²SCAN": 403.19, "HSE06": 403.21, "PBEsol": 403.31}, {"member": "hydroxylated α-Al₂O₃(0001), with 15.3 bridging OH per nm²", "note": "1s of N in SiH(NMe2)3 (which has no bond to the surface), bonded to 2 C and Si; its sort is unchecked against measurements", "r²SCAN": 402.78, "HSE06": 402.8, "PBEsol": 402.92}, {"member": "hydroxylated monoclinic HfO₂(-111), with 2.3 terminal OH and 2.3 bridging OH per nm²", "note": "1s of N in SiH(NMe2)3, bonded to 2 C and Si, and to Hf of the surface; its sort is unchecked against measurements", "r²SCAN": 404.08, "HSE06": 404.17, "PBEsol": 404.17}, {"member": "amorphous SiO₂ with 4.1 OH per nm²", "note": "1s of N in SiH(NMe2)3 (which has no bond to the surface), bonded to 2 C and Si; the mean of 1 at 403.99 and 2 at 404.35 in r²SCAN; its sort is unchecked against measurements", "r²SCAN": 404.23, "HSE06": 404.26, "PBEsol": 404.35}, {"member": "α-cristobalite SiO₂(101) with 4.9 single silanols per nm²", "note": "1s of N in SiH(NMe2)3 (which has no bond to the surface), bonded to 2 C and Si; the mean of 2 at 403.76 and 1 at 404.11 in r²SCAN; its sort is unchecked against measurements", "r²SCAN": 403.88, "HSE06": 403.89, "PBEsol": 404.01}, {"member": "α-cristobalite SiO₂(101) with 2.4 OSiMe₃ and 2.4 OH per nm²", "note": "1s of N in SiH(NMe2)3 (which has no bond to the surface), bonded to 2 C and Si; its sort is unchecked against measurements", "r²SCAN": 403.47, "HSE06": 403.48, "PBEsol": 403.58}], "agreement": {"margin": 0.1, "all methods": {"on_each_member's_sign": {"agree": 6, "disagree": 0}, "on_each_pair's_order": {"agree": 14, "disagree": 0, "too_close_to_tell": 1}}, "HSE06 against r²SCAN": {"on_each_member's_sign": {"agree": 6, "disagree": 0}, "on_each_pair's_order": {"agree": 14, "disagree": 0, "too_close_to_tell": 1}, "mean_difference": 0.03, "mean_absolute_difference_as_percent_of_the_mean_size": 0.0, "mean_absolute_difference_in_changes_between_members_as_percent_of_their_mean_size": 4.5}, "PBEsol against r²SCAN": {"on_each_member's_sign": {"agree": 6, "disagree": 0}, "on_each_pair's_order": {"agree": 15, "disagree": 0}, "mean_difference": 0.118, "mean_absolute_difference_as_percent_of_the_mean_size": 0.0, "mean_absolute_difference_in_changes_between_members_as_percent_of_their_mean_size": 3.0}}}, {"quantity": "C 1s binding energy from the clean face's vacuum level, in eV", "methods_and_checks": ["Plane-wave PAW DFT in VASP 6.6.1, as the difference of total energies with and without a core hole, corrected on a surface for the hole's periodic images. Each functional takes the same structure, which r²SCAN+rVV10 in our DFT code relaxed, mostly from a learned potential's proposal. Each element's binding energies are tied to one measured line, so the functionals' agreement on their size shows little, and it's their changes between members that test them. The runs have a frozen core, and on our test molecules r²SCAN's 2p shifts of Al, Si, P and S were on average 6 to 7% larger than all-electron PySCF's, by up to 0.6 eV, and some metals' were off by as large a share or more. A small shift whose initial- and final-state parts nearly cancel can be off by a larger one. A member with unlike atoms of an element gives the sort that its note names. Unless the quantity names an element, that atom can be of another element from one member to the next, as the one that binds comes first. Outside metals each face has its own zero, its vacuum level, so a change of binding energy between faces includes that of their potentials, and spectra wouldn't show it as it stands. Members can differ in their site and coverage, and their own records have the known errors."], "members": [{"member": "β-Si₃N₄(0001) with 6.0 NH₂ and 6.0 NH per nm²", "note": "1s of C in SiH(NMe2)3 (which has no bond to the surface), bonded to 3 H and N; its sort is unchecked against measurements", "r²SCAN": 290.12, "HSE06": 290.14, "PBEsol": 290.05}, {"member": "hydroxylated α-Al₂O₃(0001), with 15.3 bridging OH per nm²", "note": "1s of C in SiH(NMe2)3 (which has no bond to the surface), bonded to 3 H and N; its sort is unchecked against measurements", "r²SCAN": 289.74, "HSE06": 289.75, "PBEsol": 289.71}, {"member": "hydroxylated monoclinic HfO₂(-111), with 2.3 terminal OH and 2.3 bridging OH per nm²", "note": "1s of C in SiH(NMe2)3, bonded to 3 H and N; its sort is unchecked against measurements", "r²SCAN": 290.49, "HSE06": 290.54, "PBEsol": 290.42}, {"member": "amorphous SiO₂ with 4.1 OH per nm²", "note": "1s of C in SiH(NMe2)3 (which has no bond to the surface), bonded to 3 H and N; its sort is unchecked against measurements", "r²SCAN": 291.09, "HSE06": 291.11, "PBEsol": 291.0}, {"member": "α-cristobalite SiO₂(101) with 4.9 single silanols per nm²", "note": "1s of C in SiH(NMe2)3 (which has no bond to the surface), bonded to 3 H and N; its sort is unchecked against measurements", "r²SCAN": 290.85, "HSE06": 290.85, "PBEsol": 290.78}, {"member": "α-cristobalite SiO₂(101) with 2.4 OSiMe₃ and 2.4 OH per nm²", "note": "1s of C in SiH(NMe2)3 (which has no bond to the surface), bonded to 3 H and N; its sort is unchecked against measurements", "r²SCAN": 290.33, "HSE06": 290.34, "PBEsol": 290.24}], "agreement": {"margin": 0.1, "all methods": {"on_each_member's_sign": {"agree": 6, "disagree": 0}, "on_each_pair's_order": {"agree": 15, "disagree": 0}}, "HSE06 against r²SCAN": {"on_each_member's_sign": {"agree": 6, "disagree": 0}, "on_each_pair's_order": {"agree": 15, "disagree": 0}, "mean_difference": 0.0183, "mean_absolute_difference_as_percent_of_the_mean_size": 0.0, "mean_absolute_difference_in_changes_between_members_as_percent_of_their_mean_size": 3.2}, "PBEsol against r²SCAN": {"on_each_member's_sign": {"agree": 6, "disagree": 0}, "on_each_pair's_order": {"agree": 15, "disagree": 0}, "mean_difference": -0.07, "mean_absolute_difference_as_percent_of_the_mean_size": 0.0, "mean_absolute_difference_in_changes_between_members_as_percent_of_their_mean_size": 4.0}}}]}